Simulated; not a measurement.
{"formula": "IrBi4", "space_group": "R-3m", "property": "optical response and colour of a metal", "method": {"name": "r²SCAN+rVV10", "program": "dft", "known_error": "In our tests on 21 metals, its reflectance near 633 nm missed the measured one by 4 percentage points in the median, but by 19 to 28 in copper, TiN and AuAl₂, and in an earlier test by 38 in VN."}, "notes": ["The spectrum is that of independent particles, without local fields or spin–orbit coupling. The free electrons' damping isn't calculated, but taken as 0.1 eV. The transitions between bands are smeared by 0.1 eV, and their lifetimes, which would smooth peaks and dips, are left out.", "A reflectance is a flat surface's at normal incidence, and the colour is that of its mirror reflection in daylight. They and ε are means over polarisations. The film is free-standing and has that mean ε, and the sunlight is AM1.5G. The sphere is far smaller than the wavelength, and a value for a range is a mean over photon energy.", "The lowest plasmon is taken as the first energy at which ε₁ rises through zero with an ε₂ under 2, or under 5 if that zero is sharp. The strongest peak of energy loss can lie far higher. Over 8 eV ε₁ often grazes zero, so the plasmon can be many eV wide, and another zero could have counted. Its energy hasn't been tested against measurement."], "structure": {"cell": {"a": 26.141, "c": 7.252}, "sites": [["Ir", "9d", 0.5, 0, 0.5], ["Ir", "18f", 0.1686, 0, 0], ["Bi", "18h", 0.0556, 0.9444, 0.8311], ["Bi", "18h", 0.0885, 0.9115, 0.2478], ["Bi", "36i", 0.0469, 0.4594, 0.7785], ["Bi", "36i", 0.0594, 0.2355, 0.6879]], "relaxed_in": "r²SCAN+rVV10", "starting_structure": "a measured one from the Crystallography Open Database"}, "values": {"unscreened_plasma_energy_of_free_electrons_eV": 1.47, "polarisation_of_plasmon_and_onset": "none, as they are those of the mean ε", "lowest_plasmon_eV": 15.15, "interband_onset_eV": null, "reflectance_percent": {"450 nm": 48, "550 nm": 50, "633 nm": 50, "650 nm": 49}, "permittivity_at_633_nm": {"ε1": 12, "ε2": 21}, "interband_ε2": {"0.5 eV": 36, "0.75 eV": 19, "1 eV": 18, "1.25 eV": 16, "1.5 eV": 18, "2 eV": 21, "3 eV": 19, "5 eV": 10}, "colour_CIELAB": {"L*": 76, "a*": 0, "b*": 1, "C*": 1}, "sunlight_absorbed_by_an_opaque_piece_percent": 51, "daylight_through_a_10_nm_film_percent": 21, "width_of_hyperbolic_range_eV": 0.0, "absorption_of_a_small_sphere_in_water_um2_per_um3": {"400 to 700 nm": 10, "700 to 1350 nm": 3.8}, "mean_interband_ε2_from_800_to_2500_nm": 20}, "ground_state": {"method": "r²SCAN+rVV10", "program": "dft", "energy_above_hull_meV_per_atom": 66, "magnetic_order": "none"}, "notes_on_the_results": {"notes": ["The mean ε₁ first rises through zero at 0.29 eV, but with an ε₂ of 62 that is too damped to count as a plasmon. The lowest zero that is sharp, or has little loss, is the plasmon at 15.15 eV.", "Up to 8 eV, the mean ε₂ of the transitions between bands has a local peak of 22 at 2.1 eV. It is already over 1 at 0.3 eV, the lowest energy that is looked at, so no onset is given. A clear window, in which it stays under 1 just above the plasmon, is looked for only where the plasmon lies under 5 eV.", "At 633 nm, depending on the polarisation, it reflects 51% across c and 47% along c, a contrast of 3 points by the unrounded values.", "The absorption of a small sphere of it in water has no strong, clear peak between 0.5 and 5 eV, but rises to 52 μm² per μm³ by 5 eV. The sphere's plasmon needs ε₁ near −3.5 and a small ε₂.", "From 3.18 eV to 3.93 eV, ε₁ is negative for one polarisation and positive for another. But to count as hyperbolic it has to be larger in size than ε₂ in both, and no such range is 0.05 eV wide. Within that stretch it comes nearest at 3.74 eV, where ε is −1.5 + 16i across c and 1.5 + 15i along c."]}, "run_times": {"this_property": ["r²SCAN+rVV10 single point with independent-particle optics (45 atoms, 54 k-points, 772 bands, k·p interpolation between the k-points): 6.1 min on 16 vCPUs (AMD EPYC)."]}}